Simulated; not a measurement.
{"formula": "BaCdAsF", "space_group": "P4/nmm", "property": "Seebeck coefficient against doping and temperature", "of": {"carriers": "electrons"}, "method": {"name": "Boltzmann equation at a constant relaxation time, on HSE06's bands with spin–orbit coupling, as our own script fitted them to its levels and r²SCAN's", "program": "The DFT code and BoltzTraP2 26.3.1", "known_error": "In our only tests with gaps over 1 eV in r²SCAN, on three oxides and TiCoSb, whose gaps reach 2.2 eV, it fell short of all 14 measured coefficients, typically by a third. Our checks add no k-points between the lines that a note describes, so a value can occasionally be off by several times what they show, above all where many bands cross near an edge, as in a supercell."}, "notes": ["Each mass is that of one parabolic band with as many electrons and the same conductivity or Seebeck coefficient.", "The values without an axis are for grains of all orientations side by side.", "While one sign of carrier conducts, the coefficient depends on how the relaxation time changes with energy, and not on its length. The second set of values has scattering in proportion to the density of states, which in doped crystals missed measurements by more, nearly always falling short, and sometimes had the wrong sign.", "Doping only moves the Fermi level in the static crystal's bands, which is crude at 10²¹ per cm³. Phonon drag and polarons are left out, and whether the crystal can be so doped or so heated isn't calculated.", "The remaining notes are on the crystal's structure and ground state.", "The gap in r²SCAN is typically 20 to 30% too narrow, by our tests."], "caution": "Some of these results are doubtful; see the notes after them.", "structure": {"origin_choice": 2, "cell": {"a": 4.426, "c": 9.58}, "sites": [["Ba", "2c", 0.25, 0.25, 0.3467], ["Cd", "2a", 0.75, 0.25, 0], ["As", "2c", 0.25, 0.25, 0.8237], ["F", "2b", 0.75, 0.25, 0.5]], "relaxed_in": "r²SCAN", "starting_structure": "a calculated one from the Materials Project"}, "values": {"net_doping_per_cm3": [1e+18, 1e+19, 1e+20, 1e+21], "seebeck_coefficient_microvolt_per_K": {"300 K": [-362, -176, -56, null], "600 K": [-458, -265, -108, null], "900 K": [-522, -326, -156, null]}, "seebeck_coefficient_with_scattering_by_density_of_states_microvolt_per_K": {"300 K": [-313, -131, -28, null], "600 K": [-398, -206, -56, null], "900 K": [-452, -256, -86, null]}, "seebeck_coefficient_by_axis_microvolt_per_K": {"a": {"300 K": [-363, -177, -58, null], "600 K": [-460, -267, -109, null], "900 K": [-523, -328, -156, null]}, "c": {"300 K": [-354, -166, -25, null], "600 K": [-432, -238, -83, null], "900 K": [-494, -300, -141, null]}}, "conductivity_over_relaxation_time_1e18_per_ohm_m_s": {"300 K": [0.1, 1.0, 8.6, null], "600 K": [0.096, 0.94, 8.2, null], "900 K": [0.087, 0.86, 7.8, null]}, "conductivity_over_relaxation_time_by_axis_1e18_per_ohm_m_s": {"a": {"300 K": [0.15, 1.4, 12, null], "600 K": [0.14, 1.3, 12, null], "900 K": [0.12, 1.2, 11, null]}, "c": {"300 K": [0.019, 0.18, 1.0, null], "600 K": [0.015, 0.15, 0.96, null], "900 K": [0.012, 0.12, 0.91, null]}}, "undoped_seebeck_coefficient_microvolt_per_K": {"900 K": -345}, "undoped_seebeck_coefficient_with_scattering_by_density_of_states_microvolt_per_K": {"900 K": -767}, "undoped_seebeck_coefficient_by_axis_microvolt_per_K": {"a": {"900 K": -324}, "c": {"900 K": -959}}, "undoped_conductivity_over_relaxation_time_1e18_per_ohm_m_s": {"900 K": 0.00045}, "undoped_conductivity_over_relaxation_time_by_axis_1e18_per_ohm_m_s": {"a": {"900 K": 0.00065}, "c": {"900 K": 4.4e-05}}, "undoped_carriers_of_each_sign_per_cm3": {"900 K": 3600000000000000.0}, "fermi_level_above_the_conduction_band_bottom_eV": {"300 K": [-0.04, 0.03, 0.19, null], "600 K": [-0.14, -0.02, 0.17, null], "900 K": [-0.27, -0.09, 0.14, null]}, "conductivity_mass_in_electron_masses": {"300 K": [0.27, 0.27, 0.33, null], "600 K": [0.29, 0.3, 0.34, null], "900 K": [0.32, 0.33, 0.36, null]}, "seebeck_mass_in_electron_masses": {"300 K": [0.36, 0.36, 0.41, null], "600 K": [0.38, 0.39, 0.43, null], "900 K": [0.41, 0.42, 0.46, null]}, "highest_power_factor_over_relaxation_time_1e10_W_per_m_K2_s": {"300 K": 3.4, "600 K": 12, "900 K": 28}, "doping_at_that_power_factor_per_cm3": {"300 K": 2e+19, "600 K": 7e+20, "900 K": 7e+20}, "seebeck_coefficient_at_that_power_factor_microvolt_per_K": {"300 K": -132, "600 K": -55, "900 K": -83}, "with_a_coefficient_of_at_least_100_microvolt_per_K": {"highest_power_factor_over_relaxation_time_1e10_W_per_m_K2_s": {"600 K": 9.7, "900 K": 22}, "doping_at_that_power_factor_per_cm3": {"600 K": 7e+19, "900 K": 3e+20}, "seebeck_coefficient_at_that_power_factor_microvolt_per_K": {"600 K": -125, "900 K": -100}}, "gap_of_these_bands_eV": 1.54}, "ground_state": {"method": "r²SCAN", "program": "dft", "energy_above_hull_meV_per_atom": 0, "magnetic_order": "none"}, "notes_on_the_results": {"notes": ["The bands are r²SCAN's, corrected by a fit to HSE06's own levels at 46 k-points. Near the edges the fit misses a point that is left out of it by about 2 meV, on average.", "The bands have a gap of 1.54 eV, against a gap of 1.22 eV in r²SCAN with spin–orbit coupling.", "Within 0.3 eV of their bottom, the conduction bands have minima at Γ (one valley) and at Γ (one valley, 0.26 eV higher).", "The sums count the calculated bands' states within 1.2 eV of the band edges, with BoltzTraP2's limit on the Fermi function's argument (fd._FD_XMAX) set to 60. For the second set, our script finds the mean squared velocity at each energy in bins of 0.005 meV, on up to eight randomly shifted k-meshes.", "BoltzTraP2 interpolated the bands from 439 k-points that symmetry leaves distinct, and misses further points near the edges by about 1 meV. The crystal's lattice planes lie up to 9.6 Å apart, so each k-point near a band edge was put on a line of 16 across the zone, at right angles to those planes. As a check, the sums were repeated with lines of half as many, and with a Fourier series that is smoother from one line to the next, each time with other random shifts. That changes the given tables of Seebeck coefficients and conductivities by 1% or less, with a coefficient's size taken as at least 86 μV/K and at most 500.", "The undoped values hang on the gap, and the coefficient above all on the assumption that electrons and holes have the same relaxation time. At 900 K they hold only for a perfect crystal, since a real one's defects can outnumber so few carriers. At 300 and 600 K so few carriers cross the gap that they aren't given.", "A null Seebeck coefficient at one doping is where the Fermi level would lie over 0.5 eV beyond the gap, which wasn't calculated.", "The highest power factor is sought among the dopings of 10¹⁷ to 10²¹ per cm³ that give the coefficient the carriers' own sign, and leave the Fermi level within 0.5 eV of the gap. At 600 and 900 K it is still rising at one of those limits. At 600 and 900 K its coefficient is under 100 μV/K in size, so the carriers' own conduction of heat would leave a poor thermoelectric."]}, "run_times": {"this_property": ["r²SCAN+SOC single point with band energies, 3 runs (8 atoms, 75 k-points): from 10 s (bands at 30 k-points) to 15 s (bands at 67 k-points) on 16 vCPUs, summing to 39 s.", "r²SCAN+SOC single point with band energies, 4 runs (8 atoms, 75 k-points): from 22 s (bands at 6 k-points) to 30 s (bands at 5 k-points) on 4 vCPUs (Intel Xeon), summing to 1.8 min.", "Gaussian-process model of a hybrid's correction to the bands, 3 runs: 1 s each on 4 vCPUs (AMD EPYC), summing to 3 s.", "HSE06+SOC single point with band energies, 2 runs (8 atoms, 18 k-points, light settings): 46 s (bands at 22 k-points) and 46 s (bands at 18 k-points) on 16 vCPUs (AMD EPYC).", "r²SCAN+SOC single point with band energies, 2 runs (8 atoms, 75 k-points): 33 s (bands at 122 k-points) and 34 s (bands at 123 k-points) on 16 vCPUs (Intel Xeon).", "BoltzTraP2, band interpolation and Boltzmann transport, 3 runs (8 atoms, 7 bands): from 14 s to 21 s (both of those: 439 irreducible k-points) on 4 vCPUs (AMD EPYC), summing to 55 s.", "BoltzTraP2, band interpolation and search for valleys (8 atoms, 7 bands, 200 irreducible k-points): 9 s on 4 vCPUs (AMD EPYC).", "Together these used 64 vCPU-minutes."]}}